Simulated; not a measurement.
{"formula": "CsEuCl3", "space_group": "Pm-3m", "property": "relaxed structure and formation energy", "method": {"name": "r²SCAN+rVV10", "program": "dft", "known_error": "On compounds with a large volume per atom in our tests, it missed measured formation enthalpies by 0.06 eV per atom and volumes by 1.7% on average. Its competing phases and elements may have used any of our builds. Put on one zero, their energies agreed within 0.13 meV per atom in nine of ten, but about one magnetic run in fifty ended in another state."}, "notes": ["The hull is built from a list of measured and predicted phases of these elements, in the same method. Most of those were relaxed by a learned potential and then loosely by DFT, which in a few left the potential's cell as it was.", "The formation energy is relative to bcc Cs, distorted bcc Eu (antiferromagnetic in r²SCAN+rVV10) and Cl₂ molecules.", "A real form can lie above another if it is made at high pressure or temperature. DFT can also misrank two forms, as r²SCAN puts rutile above anatase, and hcp Co above bcc.", "r²SCAN can make the volume of a compound of divalent Eu 5% too small.", "r²SCAN+rVV10 can choose the wrong magnetic order, or give one to a crystal that really has none."], "caution": "Some of these results are doubtful; see the notes after them.", "values": {"formation_energy_eV_per_atom": -2.622, "energy_above_hull_meV_per_atom": 17, "cohesive_energy_eV_per_atom": 4.04, "band_gap_eV": 1.01, "gap_is_direct": true, "least_direct_gap_eV": 1.01, "density_g_per_cm3": 3.74, "volume_Å3_per_atom": 34.75, "magnetic_order": "ferromagnetic", "kind_of_order_is_decided_in_this_method": true, "net_moment_μB_per_formula_unit": 7.0, "dimensions_of_bonding": 3, "is_polar": false, "nearest_neighbours_Å": {"Eu–Cl": 2.79, "Cs–Cl": 3.95}, "neighbours": {"Cs": "12 Cl at 3.95 Å [CsCl₁₂ cuboctahedron]", "Eu": "6 Cl at 2.79 Å [EuCl₆ octahedron]", "Cl": "2 Eu at 2.79 Å (180° apart) and 4 Cs at 3.95 Å"}, "lowest_mixture_of_other_formulas": [{"formula": "EuCl2", "space_group": "Pnma", "share_of_atoms": 0.6, "formation_energy_eV_per_atom": -2.838, "structure_is_from": "the Materials Project"}, {"formula": "CsCl", "space_group": "Pm-3m", "share_of_atoms": 0.4, "formation_energy_eV_per_atom": -2.341, "structure_is_from": "the Materials Project"}], "energy_above_that_mixture_meV_per_atom": 17}, "measured": ["Measured on CsEuCl3 (P4/mbm): optical gap 2.91 eV (powder, diffuse reflectance)."], "structure": {"cell": {"a": 5.58}, "sites": [["Cs", "1a", 0, 0, 0], ["Eu", "1b", 0.5, 0.5, 0.5], ["Cl", "3c", 0, 0.5, 0.5]], "relaxed_in": "r²SCAN+rVV10", "before_relaxation": {"source": "a calculated one from the Materials Project", "space_group": "Pm-3m", "cell": {"a": 5.633}, "sites": [["Cs", "1a", 0, 0, 0], ["Eu", "1b", 0.5, 0.5, 0.5], ["Cl", "3c", 0, 0.5, 0.5]]}}, "notes_on_the_results": {"notes": ["A learned potential took the relaxation's first steps, and DFT finished it. Its relaxation looked for no distortion of lower symmetry, except any that an order of spins or orbitals brings. A separate calculation of its harmonic phonons, in the same method, gave an imaginary mode. That may mean that the crystal would distort at 0 K, but in a metal or a magnet it can also be only an error of that calculation. These values are for the structure as given.", "Through its 6 Cl, Eu shares corners with 6 Eu (Eu–Cl–Eu 180°). That count leaves out Cs.", "Another structure of this formula, one from the Materials Project in space group Pnma, lies 13 meV per atom below the crystal. That structure has a formation energy of −2.635 eV per atom and 34.0 Å³ per atom, and is listed with 20 atoms in its primitive cell. On its own mesh of k-points, that structure's gap is 1.3 eV in r²SCAN+rVV10 (a full calculation may find another magnetic order, and a gap that differs by about 1 eV).", "The relaxed crystal is itself among the listed phases, one from the Materials Project, and the Materials Project or the COD lists a sample in its space group.", "The band gap is direct, at Γ. Both edges of the gap belong to the majority spin. r²SCAN puts europium's filled 4f states too high, so the real gap may be much wider than r²SCAN's."]}, "run_times": {"relaxation_and_ground_state": ["r²SCAN+rVV10 single point, 9 runs (spin-polarised): from 8 s (5 atoms, 54 k-points, light settings) to 23 s (20 atoms, 16 k-points, light settings) on 4 vCPUs (AMD EPYC), summing to 1.9 min.", "r²SCAN+rVV10 single point (20 atoms, 64 k-points, spin-polarised): 23 s on 16 vCPUs (AMD EPYC).", "r²SCAN+rVV10 relaxation (5 atoms, 5×5×5 k-mesh, spin-polarised, 4 steps): 14 s on 4 vCPUs (AMD EPYC).", "r²SCAN+rVV10 single point with band energies, 2 runs (5 atoms, 256 k-points, spin-polarised): 11 s (bands at 2 k-points) and 12 s (bands at 36 k-points) on 4 vCPUs (AMD EPYC).", "Together these used 16 vCPU-minutes."]}}